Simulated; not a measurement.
{"formula": "CaZnSiO4·H2O", "space_group": "Cc", "property": "spin–orbit splittings at the band edges", "method": {"name": "r²SCAN with spin–orbit coupling", "program": "dft", "known_error": "In our tests on 11 semiconductors with no atom heavier than tellurium, r²SCAN's split-off energies were typically 5% under the measured ones (in Carrier and Wei, arXiv:cond-mat/0403409), while its gaps are usually too narrow, and its spin splittings have had only one test against measurement (Sakano et al., arXiv:1205.3005)."}, "notes": ["The bands, and so the gap, were made self-consistent with spin–orbit coupling, with no atom moved.", "The remaining notes are on the crystal's structure and ground state.", "The gap in r²SCAN is typically 20 to 30% too narrow, by our tests."], "structure": {"cell": {"a": 5.111, "b": 15.859, "c": 5.413, "beta": 103.27}, "sites": [["Ca", "4a", 0, 0.0726, 0], ["Zn", "4a", 0.1545, 0.2495, 0.3603], ["H", "4a", 0.2994, 0.0826, 0.5793], ["H", "4a", 0.4717, 0.0125, 0.7533], ["Si", "4a", 0.1647, 0.3619, 0.8788], ["O", "4a", 0.2563, 0.4547, 0.8063], ["O", "4a", 0.2809, 0.3405, 0.1774], ["O", "4a", 0.293, 0.0418, 0.7153], ["O", "4a", 0.2911, 0.2927, 0.7068], ["O", "4a", 0.3365, 0.1438, 0.3112]], "relaxed_in": "r²SCAN", "starting_structure": "a measured one from the Crystallography Open Database"}, "values": {"r²SCAN_gap_without_the_coupling_eV": 4.34, "r²SCAN_gap_with_the_coupling_eV": 4.34, "valence_top_at": "Γ", "conduction_bottom_at": "Γ", "valence_spin_splitting_meV": 0, "valence_spin_splitting_coefficient_α_eV_Å": "under 0.05", "conduction_spin_splitting_meV": 0, "conduction_spin_splitting_coefficient_α_eV_Å": "under 0.05"}, "ground_state": {"method": "r²SCAN", "program": "dft", "energy_above_hull_meV_per_atom": 0, "magnetic_order": "none"}, "notes_on_the_results": {"notes": ["Without the coupling, neither edge is a threefold level that lies clear of the other bands, so no split-off energy is given.", "Spins at the valence edge: the band's two branches lie within 1 meV of each other. Near Γ they have no splitting that is linear in k, or one with a coefficient under 0.05 eV Å. The fit gives about 0.007, which is too small to be resolved here.", "Spins at the conduction edge: the band's two branches lie within 1 meV of each other. Near Γ they have no splitting that is linear in k, or one with a coefficient under 0.05 eV Å. The fit gives about 0.006, which is too small to be resolved here."]}, "run_times": {"this_property": ["r²SCAN+SOC single point with band energies (20 atoms, 48 k-points, with a search for the band edges over many further k-points): 48 s on 16 vCPUs (AMD EPYC)."]}}